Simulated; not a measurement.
{"formula": "Pd7GaAs2Te2", "space_group": "I4/mmm", "property": "optical response and colour of a metal", "method": {"name": "r²SCAN", "program": "dft", "known_error": "In our tests on 21 metals, its reflectance near 633 nm missed the measured one by 4 percentage points in the median, but by 19 to 28 in copper, TiN and AuAl₂, and in an earlier test by 38 in VN."}, "notes": ["The spectrum is that of independent particles, without local fields or spin–orbit coupling. The free electrons' damping isn't calculated, but taken as 0.1 eV. The transitions between bands are smeared by 0.1 eV, and their lifetimes, which would smooth peaks and dips, are left out.", "A reflectance is a flat surface's at normal incidence, and the colour is that of its mirror reflection in daylight. They and ε are means over polarisations. The film is free-standing and has that mean ε, and the sunlight is AM1.5G. The sphere is far smaller than the wavelength, and a value for a range is a mean over photon energy.", "The lowest plasmon is taken as the first energy at which ε₁ rises through zero with an ε₂ under 2, or under 5 if that zero is sharp. The strongest peak of energy loss can lie far higher. Over 8 eV ε₁ often grazes zero, so the plasmon can be many eV wide, and another zero could have counted. Its energy hasn't been tested against measurement."], "values": {"unscreened_plasma_energy_of_free_electrons_eV": 4.78, "least_unscreened_plasma_energy_over_polarisations_eV": 1.8, "polarisation_of_plasmon_and_onset": "across c", "lowest_plasmon_eV": 15.39, "interband_onset_eV": null, "reflectance_percent": {"450 nm": 61, "550 nm": 69, "633 nm": 70, "650 nm": 69}, "permittivity_at_633_nm": {"ε1": -15, "ε2": 24}, "interband_ε2": {"0.5 eV": 31, "0.75 eV": 36, "1 eV": 50, "1.25 eV": 46, "1.5 eV": 37, "2 eV": 23, "3 eV": 9.3, "5 eV": 5.0}, "plasmonic_quality_−ε1/ε2_at_633_nm": 0.61, "colour_CIELAB": {"L*": 86, "a*": -1, "b*": 6, "C*": 6}, "sunlight_absorbed_by_an_opaque_piece_percent": 32, "daylight_through_a_10_nm_film_percent": 23, "width_of_hyperbolic_range_eV": 0.3, "absorption_of_a_small_sphere_in_water_um2_per_um3": {"400 to 700 nm": 18, "700 to 1350 nm": 3.2}, "mean_interband_ε2_from_800_to_2500_nm": 42}, "structure": {"cell": {"a": 3.933, "c": 29.178}, "sites": [["Pd", "2a", 0, 0, 0], ["Pd", "4e", 0, 0, 0.2001], ["Pd", "8g", 0, 0.5, 0.0666], ["Ga", "2b", 0, 0, 0.5], ["As", "4e", 0, 0, 0.1166], ["Te", "4e", 0, 0, 0.2926]], "relaxed_in": "r²SCAN", "starting_structure": "a calculated one from the Alexandria database"}, "ground_state": {"method": "r²SCAN", "program": "dft", "energy_above_hull_meV_per_atom": 43, "magnetic_order": "none"}, "notes_on_the_results": {"notes": ["The free electrons' plasma energy is 4.78 eV (5.7 across c and 1.8 along c). The plasmon is given for light polarised across c, where the crystal conducts best. That polarisation's ε₁ first rises through zero at 6.54 eV, but with an ε₂ of 3.1 that is too damped to count as a plasmon. With such a loss a zero counts only if its width is under a fifth of its energy, and this one's width is 4.28 eV. The lowest zero that is sharp, or has little loss, is the plasmon at 15.39 eV.", "Up to 8 eV, the mean ε₂ of the transitions between bands has a local peak of 50 at 1.1 eV. For light polarised across c, the ε₂ of the transitions between bands is already over 1 at 0.3 eV, the lowest energy that is looked at, so no onset is given. A clear window, in which it stays under 1 just above the plasmon, is looked for only where the plasmon lies under 5 eV.", "At 633 nm, depending on the polarisation, it reflects 73% across c and 64% along c, a contrast of 10 points by the unrounded values.", "The absorption of a small sphere of it in water has no strong, clear peak between 0.5 and 5 eV, but rises to 80 μm² per μm³ by 5 eV. The sphere's plasmon needs ε₁ near −3.5 and a small ε₂.", "From 0.36 eV to 0.66 eV the crystal is hyperbolic: ε₁ is negative for one polarisation and positive for another, and in both larger in size than ε₂. The loss matters least at 0.50 eV, where ε is −102 + 61i across c and 41 + 24i along c. Its lower end is set by the positive ε₁, and just beyond it ε is 27 + 28i along c. Its upper end is set by the negative ε₁, and just beyond it ε is −41 + 42i across c."]}, "run_times": {"this_property": ["r²SCAN single point with independent-particle optics (12 atoms, 256 k-points, 128-point k-mesh for the optics, 205 bands, k·p interpolation between the k-points): 3.4 min on 4 vCPUs (Intel Xeon)."]}}